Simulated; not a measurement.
{"formula": "La5AsSe4", "space_group": "I4/mmm", "property": "band gap", "method": {"name": "HSE06, without phonons or spin–orbit coupling", "program": "dft", "known_error": "In our tests HSE06 closed several narrow gaps, of up to 0.3 eV, and an optical one of 0.75 eV. A zero can also be false where the real crystal has a lower symmetry."}, "notes": ["The calculation keeps the crystal's symmetry, so it could miss a gap that needs orbitals or charges to order, or atoms to pair."], "structure": {"cell": {"a": 4.313, "c": 30.482}, "sites": [["La", "2a", 0, 0, 0], ["La", "4e", 0, 0, 0.2011], ["La", "4e", 0, 0, 0.4011], ["As", "2b", 0, 0, 0.5], ["Se", "4e", 0, 0, 0.1006], ["Se", "4e", 0, 0, 0.3006]], "relaxed_in": "r²SCAN+rVV10", "starting_structure": "a calculated one from the Alexandria database"}, "values": {"band_gap_eV": 0.0}, "ground_state": {"method": "r²SCAN+rVV10", "program": "dft", "energy_above_hull_meV_per_atom": 6, "band_gap_eV": 0.0, "magnetic_order": "none"}, "run_times": {"this_property": ["HSE06 single point with band energies (10 atoms, 49 k-points, bands at 8 k-points): 5.0 min on 16 vCPUs (AMD EPYC)."]}}